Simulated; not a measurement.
{"formula": "Mn5Rh6Ga", "space_group": "Immm", "property": "electric field gradients and quadrupole couplings", "method": {"name": "r²SCAN", "program": "dft", "known_error": "In our tests on 74 crystals, none a known magnet or with a U, 83 quadrupole couplings lay typically 10% from the measured ones, but small ones can be far off, and in four salts with nearly degenerate d orbitals Fe's Mössbauer splittings were mostly 1.6 to 3 times too large."}, "notes": ["The gradients are for atoms at rest. Vzz is the tensor's principal value of largest size. A coupling is the size of eQVzz/h, for the isotope's tabulated quadrupole moment Q (Stone, IAEA, INDC(NDS)-0833, 2021). A site's number counts its element's sites in the structure's order.", "The remaining notes are on the crystal's structure and ground state.", "r²SCAN can give a metal moments that are too large, or that the real one lacks, and can choose the wrong order.", "r²SCAN's large moments on Mn made several metals' volumes over 5% too large in our tests."], "caution": "The crystal's structure or ground state is in some doubt; see the notes after the results.", "values": {"sites": {"Mn1": {"Vzz_1e21_V_per_m2": 1.0, "asymmetry": 0.23, "isotope": "55Mn", "quadrupole_coupling_size_MHz": 8.02, "highest_NQR_line_MHz": 2.38}, "Mn2": {"Vzz_1e21_V_per_m2": -0.66, "asymmetry": 0.2, "isotope": "55Mn", "quadrupole_coupling_size_MHz": 5.24, "highest_NQR_line_MHz": 1.56}, "Mn3": {"Vzz_1e21_V_per_m2": -0.57, "asymmetry": 0.6, "isotope": "55Mn", "quadrupole_coupling_size_MHz": 4.54, "highest_NQR_line_MHz": 1.28}, "Rh1": {"Vzz_1e21_V_per_m2": 1.82, "asymmetry": 0.18}, "Rh2": {"Vzz_1e21_V_per_m2": 1.82, "asymmetry": 0.54}, "Ga": {"Vzz_1e21_V_per_m2": -0.3, "asymmetry": 0.47, "Vzz_axis": "at 13° to its shortest bond (to Rh)", "isotope": "69Ga", "quadrupole_coupling_size_MHz": 1.22, "highest_NQR_line_MHz": 0.633}}}, "structure": {"cell": {"a": 4.324, "b": 5.95, "c": 12.964}, "sites": [["Mn", "2a", 0, 0, 0], ["Mn", "4i", 0, 0, 0.3303], ["Mn", "4j", 0.5, 0, 0.1661], ["Rh", "4h", 0, 0.2426, 0.5], ["Rh", "8l", 0, 0.2534, 0.1647], ["Ga", "2d", 0.5, 0, 0.5]], "relaxed_in": "r²SCAN", "starting_structure": "a calculated one from the Alexandria database"}, "ground_state": {"method": "r²SCAN", "program": "dft", "energy_above_hull_meV_per_atom": 0, "magnetic_order": "antiferromagnetic"}, "notes_on_the_results": {"notes": ["By Löwdin's projections, Ga's p orbital along the axis of Vzz holds 0.84 electrons, and the two across it 0.85 each on average. These counts move charge from anions to cations, so they compare only between sites with like neighbours, and to about 0.03 electron. In our tests an imbalance of under 0.2 electron followed the gradient poorly.", "At Mn1, Mn2, Mn3, Rh1 and Rh2, a coarser mesh of k-points may change the gradient by up to a quarter, or by 0.04 × 10²¹ V/m² where it is small.", "The gradients are those of the magnetic state, whose order, uneven filling of the orbitals or slight distortion can give a site a gradient or an asymmetry that the structure's symmetry forbids. Where it makes a site's atoms differ, the largest is given. Vzz runs from +1.66 to +1.82 at Rh2. An NQR line leaves out the hyperfine field of that order, which would split it.", "The remaining notes are on the crystal's structure and ground state.", "In its magnetic order, a distortion strains the crystal by up to 0.3%, which is averaged out in the structure that is given."]}, "run_times": {"this_property": ["r²SCAN single point with electric field gradients, 2 runs (24 atoms, spin-polarised): 1.9 min (288 k-points) and 4.9 min (675 k-points) on 16 vCPUs (Intel Xeon).", "r²SCAN single point (24 atoms, 288 k-points, spin-polarised): 2.3 min on 16 vCPUs (Intel Xeon).", "Together these used 2.4 vCPU-hours."]}}